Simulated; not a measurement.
{"formula": "Cs2KNaSn4", "space_group": "Cmcm", "property": "relaxed structure and formation energy", "method": {"name": "r²SCAN", "program": "dft", "known_error": "On alloys and other crystals with few anions or none in our tests, it missed measured formation enthalpies by 0.05 eV per atom and volumes by 1.5% on average. Its competing phases and elements may have used any of our builds. Put on one zero, their energies agreed within 0.13 meV per atom in nine of ten, but about one magnetic run in fifty ended in another state."}, "notes": ["The values with spin–orbit coupling rest on a further run, with no atom moved. All the others leave it out.", "The hull is built from a list of measured and predicted phases of these elements, in the same method. Most of those were relaxed by a learned potential and then loosely by DFT, which in a few left the potential's cell as it was.", "A label such as Sn1 counts that element's sites, in the structure's order.", "The formation energy is relative to bcc Cs, bcc K, bcc Na and grey Sn.", "Our list of phases has no other structure of this formula, so none was compared.", "The gap in r²SCAN is typically 20 to 30% too narrow, by our tests."], "structure": {"cell": {"a": 7.225, "b": 17.599, "c": 10.7}, "sites": [["Cs", "8f", 0, 0.3905, 0.0625], ["K", "4c", 0, 0.7393, 0.25], ["Na", "4a", 0, 0, 0], ["Sn", "8f", 0, 0.1741, 0.1128], ["Sn", "8g", 0.2112, 0.0562, 0.25]], "relaxed_in": "r²SCAN", "before_relaxation": {"source": "a calculated one, made by putting other elements into a structure from the Materials Project or the Crystallography Open Database and relaxing it with the learned potential PET-OMat", "space_group": "Cmcm", "cell": {"a": 7.187, "b": 17.959, "c": 10.862}, "sites": [["Cs", "8f", 0, 0.3894, 0.062], ["K", "4c", 0, 0.7362, 0.25], ["Na", "4a", 0, 0, 0], ["Sn", "8f", 0, 0.1732, 0.1124], ["Sn", "8g", 0.2136, 0.0561, 0.25]]}}, "values": {"formation_energy_eV_per_atom": -0.358, "energy_above_hull_meV_per_atom": 25, "cohesive_energy_eV_per_atom": 2.4, "band_gap_eV": 1.11, "gap_is_direct": false, "least_direct_gap_eV": 1.28, "density_g_per_cm3": 3.92, "volume_Å3_per_atom": 42.52, "magnetic_order": "none", "formation_energy_with_spin_orbit_eV_per_atom": -0.359, "band_gap_with_spin_orbit_eV": 1.1, "least_direct_gap_with_spin_orbit_eV": 1.27, "dimensions_of_bonding": 3, "is_polar": false, "nearest_neighbours_Å": {"Sn–Sn": 2.94, "Na–Sn": 3.23, "K–Sn": 3.84, "Cs–Sn": 3.85}, "neighbours": {"Cs": "7 Sn at 3.85 to 4.23 Å, 2 Cs at 4.01 and 4.08 Å, 3 K (1 at 4.05 and 2 at 4.91 Å) and 2 Na at 4.15 Å", "K": "8 Sn (2 at 3.84, 4 at 4.06 and 2 at 4.17 Å) and 6 Cs (2 at 4.05 and 4 at 4.91 Å)", "Na": "6 Sn (4 at 3.23 and 2 at 3.29 Å) and 4 Cs at 4.15 Å", "Sn1": "3 Sn (1 at 2.94 and 2 at 2.96 Å), 1 Na at 3.29 Å, 3 Cs (1 at 3.85 and 2 at 4.23 Å) and 3 K (2 at 4.06 and 1 at 4.17 Å)", "Sn2": "3 Sn (2 at 2.96 and 1 at 3.05 Å), 2 Na at 3.23 Å, 1 K at 3.84 Å and 4 Cs (2 at 4.05 and 2 at 4.11 Å)"}, "lowest_mixture_of_other_formulas": [{"formula": "Cs3NaSn4", "space_group": "Cmcm", "share_of_atoms": 0.5, "formation_energy_eV_per_atom": -0.399, "structure_is_by_analogy": true}, {"formula": "KSn", "space_group": "I4_1/acd", "share_of_atoms": 0.25, "formation_energy_eV_per_atom": -0.374, "structure_is_from": "the Materials Project"}, {"formula": "CsNaSn2", "space_group": "P2_1/c", "share_of_atoms": 0.25, "formation_energy_eV_per_atom": -0.359, "structure_is_from": "OQMD"}], "energy_above_that_mixture_meV_per_atom": 25}, "notes_on_the_results": {"notes": ["DFT reaches this structure both by itself and after a learned potential has taken the relaxation's first steps. No distortion of lower symmetry was looked for, except any that an order of spins or orbitals brings, so the crystal may be unstable against one.", "No moments survive from a start with parallel spins.", "The band gap is indirect, from the zone-boundary point k = (0.5, 0.5, 0) to the zone-boundary point k = (0, 1, 0). The least direct gap lies at a point near k = (0.5, 0.06, 0). Here k is in the reciprocal axes of the conventional cell."]}, "run_times": {"relaxation_and_ground_state": ["The learned potential PET-MAD, first guess at the structure, which DFT may not use (16 atoms): 10 s on 4 vCPUs (AMD EPYC).", "r²SCAN single point, 3 runs (16 atoms): from 13 s (12 k-points) to 41 s (24 k-points, spin-polarised) on 4 vCPUs (Intel Xeon), summing to 92 s.", "r²SCAN relaxation, 2 runs (16 atoms): 10 s (24 k-points, 8 steps) and 13 s (72 k-points, 2 steps) on 16 vCPUs.", "r²SCAN relaxation (16 atoms, 12 k-points, 4 steps): 21 s on 4 vCPUs (Intel Xeon).", "r²SCAN single point with band energies, 3 runs (16 atoms, 24 k-points): from 19 s (bands at 36 k-points) to 22 s (bands at 40 k-points) on 16 vCPUs (Intel Xeon), summing to 62 s.", "r²SCAN+SOC single point with band energies (16 atoms, 12 k-points, bands at 12 k-points): 31 s on 16 vCPUs (Intel Xeon).", "Together these used 39 vCPU-minutes."]}}